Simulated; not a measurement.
{"formula": "La3MgIr2", "space_group": "Ibam", "property": "a calculation that gave no result", "of": {"calculation": "a core-hole calculation", "settings": {"element": "Mg", "functional": "hse06"}}, "method": {"name": "a core-hole calculation in HSE06, for the crystal as relaxed in r²SCAN", "program": "dft"}, "structure": {"cell": {"a": 6.814, "b": 13.581, "c": 7.312}, "sites": [["La", "4a", 0, 0, 0.25], ["La", "8g", 0, 0.2771, 0.25], ["Mg", "4d", 0.5, 0, 0], ["Ir", "8j", 0.2176, 0.136, 0]], "relaxed_in": "r²SCAN", "starting_structure": "a calculated one from the Alexandria database"}, "ground_state": {"method": "r²SCAN", "program": "dft", "energy_above_hull_meV_per_atom": 7, "magnetic_order": "none"}, "notes_on_the_results": {"notes": ["The supercell needed more memory than a run is given here."]}, "run_times": {"this_calculation": ["HSE06 single point (12 atoms, 128 k-points): 63 s on 16 vCPUs (AMD EPYC).", "HSE06 ΔSCF core-level binding energy from a ground state and a spin-polarised core-hole run, out of memory (48 atoms, 32 k-points): 21 s on 32 vCPUs (AMD EPYC).", "Together these used 28 vCPU-minutes."]}}